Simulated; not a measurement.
{"formula": "AcPdI", "space_group": "R-3m", "property": "electric field gradients and quadrupole couplings", "method": {"name": "r²SCAN+rVV10", "program": "dft", "known_error": "In our tests on 74 crystals, 83 quadrupole couplings of various elements lay typically 10% from the measured ones, and within 25% four times in five, though small ones can be far off."}, "notes": ["The gradients are for atoms at rest. Vzz is the tensor's principal value of largest size. A coupling is the size of eQVzz/h, for the isotope's tabulated quadrupole moment Q (Stone, IAEA, INDC(NDS)-0833, 2021).", "Spin–orbit coupling is left out, which can move the gradients at and beside I. In our tests it moved some heavy elements' by next to nothing, and Bi's in Bi₂Se₃ by over half.", "We haven't compared a gradient at Ac with measurement, so the known error doesn't cover it."], "caution": "The crystal's structure or ground state is in some doubt; see the notes after the results.", "structure": {"cell": {"a": 4.539, "c": 35.253}, "sites": [["Pd", "6c", 0, 0, 0.1582], ["Ac", "6c", 0, 0, 0.4441], ["I", "6c", 0, 0, 0.2857]], "relaxed_in": "r²SCAN+rVV10", "starting_structure": "a calculated one from the Alexandria database"}, "values": {"sites": {"Pd": {"Vzz_1e21_V_per_m2": null}, "Ac": {"Vzz_1e21_V_per_m2": -5.86, "asymmetry": 0.0}, "I": {"Vzz_1e21_V_per_m2": 0.29, "asymmetry": 0.0, "Vzz_axis": "along c", "isotope": "127I", "quadrupole_coupling_size_MHz": 4.87, "highest_NQR_line_MHz": 1.46}}}, "ground_state": {"method": "r²SCAN+rVV10", "program": "dft", "energy_above_hull_meV_per_atom": 22, "magnetic_order": "none"}, "notes_on_the_results": {"notes": ["In 10²¹ V/m², Vzz comes out as +7.69 (asymmetry 0.00) at Pd. That isn't given as a value, since it's what is left of large parts that cancel, on which our codes have disagreed.", "By Löwdin's projections, I's p orbital along the axis of Vzz holds 1.74 electrons, and the two across it 1.74 each on average. These counts move charge from anions to cations, so they compare only between sites with like neighbours, and to about 0.03 electron. In our tests an imbalance of under 0.2 electron followed the gradient poorly.", "The remaining notes are on the crystal's structure and ground state.", "In r²SCAN+rVV10, a gap as narrow as this crystal's is often half the real one, or less."]}, "run_times": {"this_property": ["r²SCAN+rVV10 single point with electric field gradients (6 atoms, 242 k-points): 32 s on 4 vCPUs (Intel Xeon).", "r²SCAN+rVV10 single point (6 atoms, 242 k-points): 50 s on 4 vCPUs (Intel Xeon).", "Together these used 5.5 vCPU-minutes."]}}